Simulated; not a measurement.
{"material": "MoSi₂ on InP(001)", "family": "semiconductors under one contact", "design": {"semiconductor": "InP", "face": "(001)", "contact": "MoSi2"}, "name": "MoSi₂ on InP(001)", "semiconductor": "InP", "semiconductor_face": "(001)", "contact": "MoSi2", "contact_structure": "MoSi₂ type", "contact_space_group": "I4/mmm", "spin": "none, so any magnetic order is left out", "terminating_element": null, "segregated_element": null, "method": "Periodic cells of alternating semiconductor and contact, each with two interfaces and its own orientation of the contact, which takes the strain. The learned potential PET-MAD chose each cell's endings and arrangement. Our DFT code then relaxed all but the semiconductor's middle in r²SCAN (PAW, 480 eV). A barrier joins r²SCAN's Fermi level to the bulk's HSE06 band edges through the electrostatic potential in that middle, with spin–orbit coupling in the valence edge. It and the interface energy are means of the cell's two interfaces. The interface energy is against the bulk semiconductor and the strained contact, whose strain energy is the learned potential's, at the chemical potentials given, which are in the middle of any range that is left free, and against the pure element for any added atoms. That with no reservoir has each cell at the potentials that favour it least, of those that the two crystals allow. A relaxation has settled once its forces are under 0.12 eV/Å and the next step promises under 0.03 eV, or once they are under 0.35 eV/Å and two steps have gained under 0.03 eV.", "check_against_measurements": {"summary": "The calculated electron barriers were compared with 84 published values, for cleanly laid metals and a few silicides on 16 semiconductors, and their difference between two semiconductors under one contact was 0.42 eV off (root mean square), or 0.38 eV without two partly finished cases. Diamond, SiC, GaN and ZnO were then set aside, as their barriers had been 0.6 to 1.2 eV off in separate checks of changing the contact, and on the other eleven it was 0.30 eV off, against 0.58 eV for predicting none, with barriers that were 0.16 eV too low on average, and nearly 0.4 eV on ZnS, ZnTe and CdTe. The difference between two contacts on one III–V crystal was worse than predicting none, and so was that between two nitrides or other such compounds on Si or Ge. On Ge, counting a later comparison, six of the seven contacts that were calculated under 0.35 eV measure 0.49 to 0.60. The ordered alloys, InAs, GaSb, AlSb, AlP, BP, BAs, BeTe, CdSe, the polar faces of CdS, compound contacts on any of these but Si and Ge, hole barriers, interface energies and the effect of changing the face are unchecked.", "properties": {"electron barrier": {"bar": "missed, with an error in a change of 0.42 eV, against a bar of 0.40 and 1.50 for predicting no change, once two partly finished cases are counted", "least_change_taken_as_resolved": "0.45 eV"}}, "failed": {"a barrier's change between two contacts on one III–V crystal": "an error in a change of 0.22 eV, against a bar of 0.40 and 0.17 for predicting no change", "a barrier's change between two nitrides or other such compounds on Si or Ge": "an error in a change of 0.36 eV, against a bar of 0.40 and 0.26 for predicting no change"}}, "notes": ["every interface is clean and at 0 K; the search lets the outer 3 to 4 Å of each crystal mix, which for a reactive metal can take up most or all of the contact, as that may be only 11 Å thick", "the search is short and can miss the lowest arrangement, and the barriers have no image lowering or band bending", "the k-mesh is shifted to leave out the zone's centre, so states at a band's very edge aren't sampled; a negative barrier means that the Fermi level lies in the band, and its size is rough", "VASP supplied the band edges' small steps from the k-mesh to the true extrema, and the spin–orbit shift"], "caution": "Some of these results are doubtful; see the notes after them.", "electron_barrier_eV": 0.41, "hole_barrier_eV": 0.93, "hse06_band_gap_eV": 1.34, "interface_energy_J_per_m2": 1.49, "interface_energy_with_no_reservoir_J_per_m2": 2.19, "values_are": "means over the cells", "cells_without_a_result": 0, "barrier_standard_error_eV": 0.07, "barrier_standard_error_is": "from the 0.14 eV by which such a contact's cells usually scatter", "chemical_potentials_against_the_elements_eV": {"In": -0.38, "P": -0.38, "Mo": -0.71, "Si": -0.35}, "cells": [{"contact_face": "(101)", "contact_strains_percent": [-1.2, -2.2], "area_angstrom2": 104.6, "formula": "In48Mo40P56Si65", "electron_barrier_eV": 0.33, "hole_barrier_eV": 1.01, "interface_energy_J_per_m2": 1.38, "rough_electron_barriers_at_the_semiconductors_upper_and_lower_faces_from_the_field_in_its_middle_eV": [0.43, 0.22], "k_mesh": [4, 2, 1], "largest_force_eV_per_angstrom": 0.073, "relaxation_settled": true, "thickest_mixed_layer_angstrom": 0.0, "contact_atoms": 105, "contact_atoms_over_3.6_angstrom_from_the_semiconductors": 59, "structure_from_the_learned_potential": {"lattice_angstrom": [[8.349, 0.0, 0.0], [0.0, 12.523, 0.0], [1.816, -3.353, 38.078]], "species": ["Mo", "Mo", "Mo", "Mo", "Mo", "Mo", "Mo", "Mo", "Si", "Si", "Si", "Si", "Si", "Si", "Si", "Si", "Si", "Si", "Si", "Si", "Si", "Si", "Si", "Si", "Mo", "Mo", "Mo", "Mo", "Mo", "Mo", "Mo", "Mo", "Si", "P", "P", "P", "P", "P", "P", "P", "In", "In", "In", "In", "In", "In", "P", "P", "P", "P", "P", "P", "In", "In", "In", "In", "In", "In", "P", "P", "P", "P", "P", "P", "In", "In", "In", "In", "In", "In", "P", "P", "P", "P", "P", "P", "In", "In", "In", "In", "In", "In", "P", "P", "P", "P", "P", "P", "In", "In", "In", "In", "In", "In", "P", "P", "P", "P", "P", "P", "In", "In", "In", "In", "In", "In", "P", "P", "P", "P", "P", "P", "In", "In", "In", "In", "In", "In", "P", "P", "P", "P", "P", "P", "In", "In", "In", "In", "In", "In", "P", "P", "P", "P", "P", "P", "P", "Mo", "Mo", "Mo", "Mo", "Mo", "Mo", "Mo", "Mo", "Si", "Si", "Si", "Si", "Si", "Si", "Si", "Si", "Si", "Si", "Si", "Si", "Si", "Si", "Si", "Si", "Mo", "Mo", "Mo", "Mo", "Mo", "Mo", "Mo", "Mo", "Si", "Si", "Si", "Si", "Si", "Si", "Si", "Si", "Si", "Si", "Si", "Si", "Si", "Si", "Si", "Si", "Mo", "Mo", "Mo", "Mo", "Mo", "Mo", "Mo", "Mo", "Si", "Si", "Si", "Si", "Si", "Si", "Si", "Si", "Si", "Si", "Si", "Si", "Si", "Si", "Si", "Si"], "cartesian_positions_angstrom": [[7.034, 10.092, -16.085], [2.856, 8.526, -16.082], [2.858, 11.654, -16.076], [7.032, 3.828, -16.075], [2.858, 5.397, -16.074], [2.862, 2.264, -16.072], [7.036, 6.959, -16.07], [7.033, 0.698, -16.066], [5.248, 8.526, -15.086], [1.071, 3.83, -15.079], [1.072, 0.7, -15.074], [5.246, 11.656, -15.075], [5.246, 5.392, -15.063], [1.071, 6.965, -15.06], [5.244, 2.268, -15.05], [1.072, 10.088, -15.031], [3.426, 0.69, -14.083], [3.436, 6.968, -14.084], [3.422, 3.842, -14.081], [3.442, 10.088, -14.08], [7.601, 8.526, -14.072], [7.604, 11.666, -14.067], [7.613, 2.271, -14.069], [7.606, 5.384, -14.069], [5.76, 10.092, -13.143], [1.596, 2.264, -13.133], [5.766, 6.943, -13.127], [1.629, 8.505, -13.123], [1.632, 11.661, -13.116], [5.755, 3.822, -13.116], [1.593, 5.406, -13.112], [5.758, 0.719, -13.109], [8.222, 10.095, -12.191], [4.121, 8.524, -12.186], [4.062, 2.266, -12.179], [8.301, 3.824, -12.159], [4.094, 5.391, -12.162], [4.118, 11.645, -12.15], [8.27, 6.991, -12.154], [8.314, 0.687, -12.144], [6.48, 2.015, -10.513], [2.138, 10.547, -10.46], [2.103, 6.128, -10.375], [6.265, 6.366, -10.357], [2.066, 2.106, -10.326], [6.32, 10.398, -10.312], [2.114, 8.356, -9.009], [6.287, 4.163, -8.978], [6.25, -0.01, -8.869], [2.075, 12.551, -8.827], [2.081, 4.138, -8.78], [6.24, 8.369, -8.779], [4.174, 12.53, -7.372], [4.233, 4.17, -7.404], [4.118, 8.349, -7.378], [-0.028, 12.522, -7.367], [-0.048, 4.176, -7.372], [0.056, 8.352, -7.418], [4.185, 2.095, -5.909], [4.174, 6.254, -5.917], [4.167, 10.435, -5.907], [-0.009, 2.089, -5.903], [0.004, 6.271, -5.919], [0.009, 10.424, -5.915], [6.262, 10.436, -4.428], [6.262, 2.087, -4.428], [6.262, 6.262, -4.428], [2.087, 10.436, -4.428], [2.087, 2.087, -4.428], [2.087, 6.262, -4.428], [6.262, 0.0, -2.952], [6.262, 4.174, -2.952], [6.262, 8.349, -2.952], [2.087, 0.0, -2.952], [2.087, 4.174, -2.952], [2.087, 8.349, -2.952], [0.0, 8.349, -1.476], [0.0, 12.524, -1.476], [0.0, 4.174, -1.476], [4.174, 8.349, -1.476], [4.174, 12.524, -1.476], [4.174, 4.174, -1.476], [0.0, 10.436, 0.0], [0.0, 2.087, 0.0], [0.0, 6.262, 0.0], [4.174, 10.436, 0.0], [4.174, 2.087, 0.0], [4.174, 6.262, 0.0], [2.087, 6.262, 1.476], [2.087, 10.436, 1.476], [2.087, 2.087, 1.476], [6.262, 6.262, 1.476], [6.262, 10.436, 1.476], [6.262, 2.087, 1.476], [2.087, 8.349, 2.952], [2.087, 0.0, 2.952], [2.087, 4.174, 2.952], [6.262, 8.349, 2.952], [6.262, 0.0, 2.952], [6.262, 4.174, 2.952], [4.174, 4.174, 4.428], [4.174, 8.349, 4.428], [4.174, 12.524, 4.428], [0.0, 4.174, 4.428], [0.0, 8.349, 4.428], [0.0, 0.0, 4.428], [4.189, 6.251, 5.919], [4.184, 10.444, 5.915], [4.184, 2.085, 5.906], [-0.018, 6.259, 5.912], [-0.016, 10.439, 5.892], [0.017, 2.085, 5.905], [6.274, 2.09, 7.381], [6.263, 6.23, 7.435], [6.275, 10.483, 7.406], [2.102, 2.076, 7.39], [2.081, 6.213, 7.361], [2.066, 10.46, 7.349], [2.047, 8.34, 8.786], [6.18, 8.372, 8.86], [2.025, 12.508, 8.882], [2.031, 4.157, 8.888], [6.334, 0.037, 8.907], [6.337, 4.133, 8.915], [4.152, 0.041, 10.3], [4.154, 4.075, 10.305], [8.322, 8.345, 10.294], [4.02, 8.626, 10.39], [0.042, 0.286, 10.585], [0.048, 3.845, 10.589], [2.49, 2.045, 12.023], [1.694, 6.616, 12.129], [5.949, 2.045, 12.135], [1.661, 9.988, 12.138], [5.948, 11.396, 12.252], [5.944, 5.217, 12.26], [5.979, 8.274, 12.313], [8.33, 2.045, 12.999], [4.217, 9.857, 13.027], [4.222, 6.738, 13.06], [4.284, 0.495, 13.085], [0.029, 8.299, 13.081], [4.283, 3.59, 13.089], [8.277, 11.353, 13.109], [8.284, 5.26, 13.115], [2.377, 11.479, 13.953], [2.373, 5.134, 13.959], [2.372, 8.298, 14.002], [6.58, 0.514, 14.041], [6.582, 3.576, 14.044], [6.561, 9.864, 14.1], [6.565, 6.741, 14.112], [2.32, 2.044, 14.194], [0.56, 0.436, 14.95], [0.562, 3.651, 14.951], [4.724, 8.304, 15.015], [4.736, 5.175, 15.03], [4.738, 11.445, 15.032], [0.583, 9.868, 15.054], [4.76, 2.044, 15.056], [0.584, 6.742, 15.061], [2.955, 9.875, 16.019], [2.953, 6.734, 16.027], [2.956, 0.476, 16.031], [2.956, 3.608, 16.033], [7.143, 2.042, 16.04], [7.128, 11.433, 16.059], [7.125, 8.305, 16.063], [7.13, 5.174, 16.063], [1.161, 2.043, 17.014], [5.347, 3.609, 17.032], [1.167, 5.165, 17.026], [5.336, 6.738, 17.036], [1.171, 8.305, 17.035], [5.337, 9.872, 17.034], [1.167, 11.443, 17.024], [5.348, 0.475, 17.033], [3.522, 2.043, 18.018], [7.7, 3.607, 18.018], [3.521, 5.179, 18.022], [7.698, 6.735, 18.029], [3.521, 8.307, 18.015], [7.698, 9.877, 18.028], [3.521, 11.432, 18.021], [7.701, 0.479, 18.018], [5.903, 2.041, 19.022], [1.73, 3.606, 19.018], [5.901, 5.171, 19.025], [1.731, 6.739, 19.02], [5.902, 8.305, 19.022], [1.73, 9.87, 19.022], [5.9, 11.435, 19.027], [1.73, 0.476, 19.019], [-0.062, 2.042, 20.024], [4.111, 3.608, 20.023], [-0.062, 5.17, 20.023], [4.111, 6.74, 20.024], [-0.062, 8.305, 20.025], [4.112, 9.868, 20.026], [-0.064, 11.436, 20.026], [4.112, 0.477, 20.024], [2.29, 2.046, 21.013], [6.465, 3.607, 21.013], [2.293, 5.177, 21.015], [6.464, 6.74, 21.009], [2.292, 8.3, 21.018], [6.465, 9.872, 21.018], [2.289, 11.436, 21.012], [6.466, 0.477, 21.016]]}, "structure_relaxed_in_r2scan": {"lattice_angstrom": [[8.349, 0.0, 0.0], [0.0, 12.523, 0.0], [1.882, -3.39, 38.07]], "species": ["Mo", "Mo", "Mo", "Mo", "Mo", "Mo", "Mo", "Mo", "Si", "Si", "Si", "Si", "Si", "Si", "Si", "Si", "Si", "Si", "Si", "Si", "Si", "Si", "Si", "Si", "Mo", "Mo", "Mo", "Mo", "Mo", "Mo", "Mo", "Mo", "Si", "P", "P", "P", "P", "P", "P", "P", "In", "In", "In", "In", "In", "In", "P", "P", "P", "P", "P", "P", "In", "In", "In", "In", "In", "In", "P", "P", "P", "P", "P", "P", "In", "In", "In", "In", "In", "In", "P", "P", "P", "P", "P", "P", "In", "In", "In", "In", "In", "In", "P", "P", "P", "P", "P", "P", "In", "In", "In", "In", "In", "In", "P", "P", "P", "P", "P", "P", "In", "In", "In", "In", "In", "In", "P", "P", "P", "P", "P", "P", "In", "In", "In", "In", "In", "In", "P", "P", "P", "P", "P", "P", "In", "In", "In", "In", "In", "In", "P", "P", "P", "P", "P", "P", "P", "Mo", "Mo", "Mo", "Mo", "Mo", "Mo", "Mo", "Mo", "Si", "Si", "Si", "Si", "Si", "Si", "Si", "Si", "Si", "Si", "Si", "Si", "Si", "Si", "Si", "Si", "Mo", "Mo", "Mo", "Mo", "Mo", "Mo", "Mo", "Mo", "Si", "Si", "Si", "Si", "Si", "Si", "Si", "Si", "Si", "Si", "Si", "Si", "Si", "Si", "Si", "Si", "Mo", "Mo", "Mo", "Mo", "Mo", "Mo", "Mo", "Mo", "Si", "Si", "Si", "Si", "Si", "Si", "Si", "Si", "Si", "Si", "Si", "Si", "Si", "Si", "Si", "Si"], "cartesian_positions_angstrom": [[7.014, 10.129, -16.07], [2.836, 8.558, -16.085], [2.837, 11.694, -16.083], [7.007, 3.866, -16.077], [2.835, 5.431, -16.076], [2.835, 2.301, -16.067], [7.012, 6.994, -16.07], [7.009, 0.736, -16.073], [5.234, 8.561, -15.083], [1.056, 3.865, -15.08], [1.058, 0.74, -15.081], [5.235, 11.689, -15.079], [5.233, 5.434, -15.068], [1.06, 6.993, -15.069], [5.233, 2.3, -15.061], [1.064, 10.128, -15.045], [3.441, 0.731, -14.081], [3.448, 6.988, -14.074], [3.432, 3.882, -14.066], [3.45, 10.127, -14.084], [7.618, 8.551, -14.061], [7.624, 11.7, -14.065], [7.623, 2.297, -14.07], [7.622, 5.435, -14.069], [5.784, 10.135, -13.147], [1.605, 2.301, -13.135], [5.783, 6.985, -13.134], [1.671, 8.554, -13.158], [1.662, 11.706, -13.152], [5.804, 3.858, -13.15], [1.606, 5.442, -13.13], [5.79, 0.753, -13.126], [8.261, 10.121, -12.18], [4.104, 8.564, -12.211], [4.118, 2.312, -12.158], [8.274, 3.881, -12.197], [4.155, 5.397, -12.114], [4.12, 11.69, -12.174], [8.345, 7.071, -12.104], [8.322, 0.687, -12.149], [6.329, 2.018, -10.479], [2.066, 10.422, -10.459], [2.064, 6.12, -10.386], [6.251, 6.348, -10.389], [2.071, 2.081, -10.342], [6.341, 10.387, -10.308], [2.115, 8.301, -8.959], [6.283, 4.16, -8.974], [6.258, -0.019, -8.873], [2.092, 12.487, -8.887], [2.093, 4.122, -8.804], [6.248, 8.342, -8.796], [4.176, 12.506, -7.389], [4.236, 4.155, -7.402], [4.139, 8.334, -7.369], [0.008, 12.51, -7.391], [-0.03, 4.156, -7.385], [0.05, 8.331, -7.404], [4.181, 2.074, -5.911], [4.174, 6.24, -5.908], [4.166, 10.426, -5.903], [-0.008, 2.072, -5.907], [-0.0, 6.25, -5.913], [0.008, 10.42, -5.914], [6.262, 10.436, -4.428], [6.262, 2.087, -4.428], [6.262, 6.262, -4.428], [2.087, 10.436, -4.428], [2.087, 2.087, -4.428], [2.087, 6.262, -4.428], [6.262, 0.0, -2.952], [6.262, 4.174, -2.952], [6.262, 8.349, -2.952], [2.087, 0.0, -2.952], [2.087, 4.174, -2.952], [2.087, 8.349, -2.952], [0.0, 8.349, -1.476], [0.0, 12.524, -1.476], [0.0, 4.174, -1.476], [4.174, 8.349, -1.476], [4.174, 12.524, -1.476], [4.174, 4.174, -1.476], [0.0, 10.436, 0.0], [0.0, 2.087, 0.0], [0.0, 6.262, 0.0], [4.174, 10.436, 0.0], [4.174, 2.087, 0.0], [4.174, 6.262, 0.0], [2.087, 6.262, 1.476], [2.087, 10.436, 1.476], [2.087, 2.087, 1.476], [6.262, 6.262, 1.476], [6.262, 10.436, 1.476], [6.262, 2.087, 1.476], [2.087, 8.349, 2.952], [2.087, 0.0, 2.952], [2.087, 4.174, 2.952], [6.262, 8.349, 2.952], [6.262, 0.0, 2.952], [6.262, 4.174, 2.952], [4.174, 4.174, 4.428], [4.174, 8.349, 4.428], [4.174, 12.524, 4.428], [0.0, 4.174, 4.428], [0.0, 8.349, 4.428], [0.0, 0.0, 4.428], [4.199, 6.249, 5.916], [4.183, 10.449, 5.914], [4.19, 2.086, 5.912], [0.016, 6.263, 5.914], [0.016, 10.441, 5.878], [0.032, 2.085, 5.897], [6.294, 2.09, 7.374], [6.285, 6.233, 7.412], [6.303, 10.501, 7.363], [2.109, 2.073, 7.406], [2.112, 6.211, 7.391], [2.075, 10.448, 7.375], [2.102, 8.334, 8.831], [6.235, 8.4, 8.81], [2.038, 12.507, 8.913], [2.075, 4.149, 8.924], [6.391, 0.032, 8.887], [6.418, 4.139, 8.89], [4.216, -0.022, 10.27], [4.256, 4.036, 10.268], [8.341, 8.351, 10.3], [4.136, 8.877, 10.311], [0.072, 0.244, 10.637], [0.104, 3.898, 10.648], [2.451, 2.04, 11.98], [1.644, 6.608, 12.102], [5.886, 2.039, 12.123], [1.566, 9.996, 12.09], [5.892, 11.394, 12.302], [5.872, 5.222, 12.291], [5.873, 8.23, 12.321], [8.252, 2.041, 13.012], [4.149, 9.851, 13.055], [4.149, 6.748, 13.125], [4.216, 0.492, 13.081], [-0.049, 8.292, 13.119], [4.215, 3.589, 13.086], [8.204, 11.341, 13.157], [8.213, 5.278, 13.144], [2.315, 11.476, 13.943], [2.309, 5.125, 13.954], [2.305, 8.296, 13.993], [6.528, 0.512, 14.033], [6.531, 3.575, 14.03], [6.495, 9.856, 14.109], [6.497, 6.73, 14.134], [2.259, 2.044, 14.17], [0.524, 0.451, 14.956], [0.523, 3.634, 14.953], [4.679, 8.306, 15.052], [4.693, 5.157, 15.043], [4.691, 11.45, 15.036], [0.547, 9.86, 15.056], [4.724, 2.042, 15.044], [0.551, 6.741, 15.061], [2.925, 9.874, 16.032], [2.922, 6.731, 16.047], [2.921, 0.48, 16.037], [2.922, 3.599, 16.042], [7.11, 2.041, 16.04], [7.098, 11.432, 16.065], [7.1, 8.306, 16.075], [7.103, 5.165, 16.069], [1.136, 2.042, 17.021], [5.322, 3.607, 17.036], [1.147, 5.161, 17.027], [5.316, 6.733, 17.043], [1.152, 8.302, 17.039], [5.316, 9.872, 17.042], [1.146, 11.442, 17.022], [5.322, 0.474, 17.033], [3.515, 2.04, 18.012], [7.694, 3.605, 18.018], [3.515, 5.174, 18.021], [7.698, 6.732, 18.025], [3.516, 8.302, 18.012], [7.696, 9.874, 18.026], [3.515, 11.432, 18.016], [7.693, 0.476, 18.015], [5.909, 2.04, 19.016], [1.734, 3.604, 19.022], [5.909, 5.169, 19.022], [1.738, 6.736, 19.026], [5.909, 8.304, 19.022], [1.738, 9.87, 19.021], [5.907, 11.437, 19.026], [1.734, 0.475, 19.015], [-0.047, 2.039, 20.02], [4.126, 3.607, 20.022], [-0.046, 5.171, 20.024], [4.128, 6.736, 20.023], [-0.046, 8.302, 20.025], [4.127, 9.868, 20.025], [-0.047, 11.436, 20.02], [4.125, 0.477, 20.024], [2.32, 2.041, 21.003], [6.496, 3.606, 21.006], [2.325, 5.173, 21.006], [6.498, 6.736, 21.004], [2.326, 8.299, 21.006], [6.497, 9.87, 21.007], [2.32, 11.437, 21.002], [6.497, 0.476, 21.007]]}}, {"contact_face": "(101)", "contact_strains_percent": [4.3, -1.2], "area_angstrom2": 69.7, "formula": "In32Mo25P37Si43", "electron_barrier_eV": 0.49, "hole_barrier_eV": 0.85, "interface_energy_J_per_m2": 1.46, "rough_electron_barriers_at_the_semiconductors_upper_and_lower_faces_from_the_field_in_its_middle_eV": [0.63, 0.35], "k_mesh": [4, 4, 1], "largest_force_eV_per_angstrom": 0.108, "relaxation_settled": true, "thickest_mixed_layer_angstrom": 0.1, "contact_atoms": 68, "contact_atoms_over_3.6_angstrom_from_the_semiconductors": 44, "structure_from_the_learned_potential": {"lattice_angstrom": [[-8.349, 0.0, 0.0], [-4.174, -8.349, 0.0], [-2.776, 1.268, 38.602]], "species": ["Si", "Si", "Si", "Si", "Si", "Si", "Si", "Si", "Si", "Si", "Mo", "Mo", "Mo", "Mo", "Mo", "Si", "Si", "P", "Si", "P", "P", "P", "P", "In", "In", "In", "In", "P", "P", "P", "P", "In", "In", "In", "In", "P", "P", "P", "P", "In", "In", "In", "In", "P", "P", "P", "P", "In", "In", "In", "In", "P", "P", "P", "P", "In", "In", "In", "In", "P", "P", "P", "P", "In", "In", "In", "In", "P", "P", "P", "P", "In", "In", "In", "In", "P", "P", "P", "P", "In", "In", "In", "In", "P", "P", "P", "P", "Mo", "Mo", "Mo", "Mo", "Mo", "Si", "Si", "Si", "Si", "Si", "Si", "Si", "Si", "Si", "Si", "Mo", "Mo", "Mo", "Mo", "Mo", "Si", "Si", "Si", "Si", "Si", "Si", "Si", "Si", "Si", "Si", "Mo", "Mo", "Mo", "Mo", "Mo", "Si", "Si", "Si", "Si", "Si", "Si", "Si", "Si", "Si", "Si", "Mo", "Mo", "Mo", "Mo", "Mo"], "cartesian_positions_angstrom": [[-4.183, -4.185, -15.855], [-4.207, -7.523, -15.842], [-4.209, -0.847, -15.842], [-8.398, -5.909, -15.782], [-8.397, -2.46, -15.781], [-6.643, -4.185, -15.109], [-10.748, -5.824, -14.837], [-2.399, -2.542, -14.84], [-6.571, -7.46, -14.81], [-6.571, -0.908, -14.807], [-4.765, -5.8, -14.0], [-4.765, -2.57, -14.001], [-9.024, -7.547, -13.942], [-0.676, -0.823, -13.942], [-8.941, -4.183, -13.752], [-11.476, -7.558, -13.094], [-3.126, -0.814, -13.094], [-6.445, -4.184, -12.944], [-3.073, -4.185, -12.822], [-8.526, -2.267, -12.052], [-8.524, -6.101, -12.053], [-4.004, -2.382, -11.627], [-4.003, -5.993, -11.628], [-6.396, -2.171, -10.513], [-6.395, -6.183, -10.514], [-1.87, -2.119, -10.181], [-10.217, -6.228, -10.181], [-6.261, -0.083, -8.931], [-6.262, -8.269, -8.929], [-6.321, -4.177, -8.881], [-10.413, -4.175, -8.698], [0.003, 0.035, -7.429], [-4.173, -0.036, -7.428], [-8.314, -4.175, -7.287], [-4.24, -4.175, -7.39], [-4.177, -6.261, -5.915], [-8.344, -6.31, -5.908], [-8.344, -2.041, -5.908], [-4.178, -2.09, -5.915], [-6.262, -2.087, -4.428], [-2.087, -2.087, -4.428], [-6.262, -6.262, -4.428], [-10.436, -6.262, -4.428], [-10.436, -8.349, -2.952], [-6.262, -8.349, -2.952], [-6.262, -4.174, -2.952], [-2.087, -4.174, -2.952], [-4.174, -4.174, -1.476], [-8.349, -4.174, -1.476], [0.0, 0.0, -1.476], [-4.174, 0.0, -1.476], [-4.174, -2.087, 0.0], [-8.349, -2.087, 0.0], [-4.174, -6.262, 0.0], [-8.349, -6.262, 0.0], [-10.436, -6.262, 1.476], [-6.262, -6.262, 1.476], [-6.262, -2.087, 1.476], [-2.087, -2.087, 1.476], [-2.087, -4.174, 2.952], [-6.262, -4.174, 2.952], [-10.436, -8.349, 2.952], [-6.262, -8.349, 2.952], [-4.174, 0.0, 4.428], [0.0, 0.0, 4.428], [-4.174, -4.174, 4.428], [-8.349, -4.174, 4.428], [-8.363, -6.262, 5.887], [-4.162, -6.263, 5.902], [-4.173, -2.094, 5.914], [-8.347, -2.082, 5.913], [-2.086, -2.073, 7.404], [-6.261, -2.1, 7.406], [-10.43, -6.262, 7.396], [-6.268, -6.261, 7.345], [-6.351, -8.312, 8.852], [-6.343, -4.211, 8.855], [-10.36, -4.171, 8.879], [-6.194, -0.004, 8.881], [-4.183, -4.237, 10.232], [-4.195, -8.282, 10.233], [-8.365, -8.125, 10.585], [-8.357, -4.406, 10.585], [-10.695, -6.266, 11.984], [-5.754, -6.264, 12.076], [-1.514, -1.36, 12.166], [-5.69, -2.823, 12.172], [-8.153, -6.262, 12.922], [-3.923, -1.381, 12.996], [-8.099, -2.798, 12.999], [-4.12, -4.635, 13.016], [-4.118, -7.889, 13.016], [-6.382, -1.191, 13.88], [-2.209, -2.987, 13.881], [-6.428, -7.907, 13.921], [-6.428, -4.618, 13.922], [-10.493, -6.263, 14.146], [-8.748, -7.996, 14.787], [-8.749, -4.528, 14.787], [-8.76, -1.238, 14.918], [-4.584, -2.933, 14.919], [-4.612, -6.26, 14.932], [-11.153, -7.929, 15.9], [-2.805, -4.595, 15.901], [-6.994, -6.263, 15.905], [-6.98, -2.915, 15.916], [-2.806, -1.262, 15.915], [-5.202, -1.245, 16.859], [-9.378, -2.927, 16.86], [-5.215, -4.59, 16.874], [-9.368, -6.26, 16.865], [-5.216, -7.93, 16.875], [-7.567, -1.258, 17.846], [-3.394, -2.91, 17.851], [-7.571, -4.589, 17.834], [-3.394, -6.258, 17.857], [-7.572, -7.933, 17.836], [-1.614, -1.251, 18.833], [-5.784, -2.922, 18.836], [-9.967, -4.591, 18.825], [-5.79, -6.26, 18.83], [-9.966, -7.932, 18.824], [-4.006, -1.245, 19.822], [-8.18, -2.921, 19.799], [-4.008, -4.59, 19.824], [-8.181, -6.268, 19.809], [-4.008, -7.92, 19.813], [-6.366, -1.246, 20.784], [-2.204, -2.917, 20.784], [-6.367, -4.589, 20.786], [-10.543, -6.254, 20.796], [-6.37, -7.931, 20.796], [-8.777, -1.252, 21.736], [-4.581, -2.919, 21.783], [-8.778, -4.588, 21.735], [-4.596, -6.26, 21.753], [-8.771, -7.929, 21.751]]}, "structure_relaxed_in_r2scan": {"lattice_angstrom": [[-8.349, 0.0, 0.0], [-4.174, -8.349, 0.0], [-2.791, 1.26, 38.611]], "species": ["Si", "Si", "Si", "Si", "Si", "Si", "Si", "Si", "Si", "Si", "Mo", "Mo", "Mo", "Mo", "Mo", "Si", "Si", "P", "Si", "P", "P", "P", "P", "In", "In", "In", "In", "P", "P", "P", "P", "In", "In", "In", "In", "P", "P", "P", "P", "In", "In", "In", "In", "P", "P", "P", "P", "In", "In", "In", "In", "P", "P", "P", "P", "In", "In", "In", "In", "P", "P", "P", "P", "In", "In", "In", "In", "P", "P", "P", "P", "In", "In", "In", "In", "P", "P", "P", "P", "In", "In", "In", "In", "P", "P", "P", "P", "Mo", "Mo", "Mo", "Mo", "Mo", "Si", "Si", "Si", "Si", "Si", "Si", "Si", "Si", "Si", "Si", "Mo", "Mo", "Mo", "Mo", "Mo", "Si", "Si", "Si", "Si", "Si", "Si", "Si", "Si", "Si", "Si", "Mo", "Mo", "Mo", "Mo", "Mo", "Si", "Si", "Si", "Si", "Si", "Si", "Si", "Si", "Si", "Si", "Mo", "Mo", "Mo", "Mo", "Mo"], "cartesian_positions_angstrom": [[-4.2, -4.18, -15.873], [-4.214, -7.514, -15.849], [-4.216, -0.842, -15.846], [-8.41, -5.872, -15.796], [-8.41, -2.481, -15.797], [-6.674, -4.179, -15.131], [-10.781, -5.817, -14.853], [-2.43, -2.539, -14.852], [-6.586, -7.468, -14.866], [-6.586, -0.885, -14.859], [-4.807, -5.8, -13.998], [-4.806, -2.556, -14.002], [-9.013, -7.508, -13.957], [-0.664, -0.843, -13.956], [-8.97, -4.173, -13.793], [-11.487, -7.562, -13.098], [-3.132, -0.791, -13.099], [-6.483, -4.177, -12.953], [-3.091, -4.171, -12.859], [-8.485, -2.247, -12.048], [-8.479, -6.111, -12.047], [-3.99, -2.354, -11.627], [-3.996, -5.998, -11.624], [-6.376, -2.175, -10.496], [-6.374, -6.195, -10.49], [-1.857, -2.132, -10.183], [-10.211, -6.221, -10.189], [-6.26, -0.076, -8.937], [-6.258, -8.28, -8.926], [-6.309, -4.184, -8.875], [-10.397, -4.178, -8.699], [0.006, 0.037, -7.426], [-4.175, -0.042, -7.428], [-8.303, -4.177, -7.28], [-4.231, -4.177, -7.381], [-4.176, -6.262, -5.908], [-8.344, -6.314, -5.904], [-8.344, -2.04, -5.903], [-4.177, -2.091, -5.909], [-6.262, -2.087, -4.428], [-2.087, -2.087, -4.428], [-6.262, -6.262, -4.428], [-10.436, -6.262, -4.428], [-10.436, -8.349, -2.952], [-6.262, -8.349, -2.952], [-6.262, -4.174, -2.952], [-2.087, -4.174, -2.952], [-4.174, -4.174, -1.476], [-8.349, -4.174, -1.476], [0.0, 0.0, -1.476], [-4.174, 0.0, -1.476], [-4.174, -2.087, 0.0], [-8.349, -2.087, 0.0], [-4.174, -6.262, 0.0], [-8.349, -6.262, 0.0], [-10.436, -6.262, 1.476], [-6.262, -6.262, 1.476], [-6.262, -2.087, 1.476], [-2.087, -2.087, 1.476], [-2.087, -4.174, 2.952], [-6.262, -4.174, 2.952], [-10.436, -8.349, 2.952], [-6.262, -8.349, 2.952], [-4.174, 0.0, 4.428], [0.0, 0.0, 4.428], [-4.174, -4.174, 4.428], [-8.349, -4.174, 4.428], [-8.375, -6.263, 5.89], [-4.168, -6.262, 5.909], [-4.181, -2.096, 5.911], [-8.356, -2.078, 5.911], [-2.095, -2.074, 7.399], [-6.269, -2.101, 7.398], [-10.435, -6.264, 7.413], [-6.281, -6.268, 7.344], [-6.388, -8.324, 8.855], [-6.391, -4.208, 8.844], [-10.385, -4.161, 8.909], [-6.206, -0.016, 8.91], [-4.235, -4.258, 10.21], [-4.227, -8.272, 10.212], [-8.394, -8.167, 10.629], [-8.391, -4.356, 10.614], [-10.68, -6.258, 11.907], [-5.718, -6.263, 12.088], [-1.472, -1.358, 12.218], [-5.636, -2.807, 12.189], [-8.089, -6.261, 12.94], [-3.87, -1.378, 13.011], [-8.051, -2.801, 13.004], [-4.08, -4.648, 13.014], [-4.079, -7.876, 13.014], [-6.354, -1.182, 13.889], [-2.179, -3.005, 13.89], [-6.396, -7.904, 13.924], [-6.394, -4.618, 13.922], [-10.454, -6.26, 14.094], [-8.725, -7.961, 14.792], [-8.723, -4.56, 14.792], [-8.741, -1.215, 14.912], [-4.569, -2.954, 14.912], [-4.589, -6.26, 14.93], [-11.134, -7.918, 15.902], [-2.786, -4.601, 15.906], [-6.976, -6.259, 15.901], [-6.969, -2.91, 15.904], [-2.793, -1.26, 15.909], [-5.197, -1.242, 16.857], [-9.372, -2.932, 16.854], [-5.207, -4.586, 16.873], [-9.357, -6.263, 16.87], [-5.207, -7.929, 16.872], [-7.564, -1.256, 17.835], [-3.391, -2.91, 17.84], [-7.564, -4.583, 17.824], [-3.389, -6.258, 17.844], [-7.566, -7.936, 17.824], [-1.619, -1.246, 18.828], [-5.79, -2.921, 18.833], [-9.968, -4.588, 18.824], [-5.789, -6.258, 18.823], [-9.963, -7.929, 18.823], [-4.019, -1.245, 19.824], [-8.191, -2.92, 19.799], [-4.019, -4.592, 19.826], [-8.192, -6.273, 19.804], [-4.02, -7.916, 19.809], [-6.383, -1.249, 20.78], [-2.228, -2.917, 20.757], [-6.382, -4.587, 20.781], [-10.562, -6.259, 20.788], [-6.389, -7.93, 20.789], [-8.797, -1.254, 21.725], [-4.606, -2.92, 21.779], [-8.798, -4.585, 21.723], [-4.614, -6.262, 21.754], [-8.785, -7.925, 21.752]]}}, {"contact_face": "(001)", "contact_strains_percent": [3.1, 3.1], "area_angstrom2": 87.1, "formula": "In40Mo32P47Si48", "electron_barrier_eV": 0.42, "hole_barrier_eV": 0.92, "interface_energy_J_per_m2": 1.53, "k_mesh": [4, 4, 1], "largest_force_eV_per_angstrom": 0.055, "relaxation_settled": true, "thickest_mixed_layer_angstrom": 0.0, "contact_atoms": 80, "contact_atoms_over_3.6_angstrom_from_the_semiconductors": 50, "structure_from_the_learned_potential": {"lattice_angstrom": [[4.174, 8.349, 0.0], [-8.349, 4.174, 0.0], [0.125, -4.167, 38.018]], "species": ["Si", "Si", "Si", "Si", "Si", "Si", "Si", "Si", "Si", "Si", "Si", "Si", "Si", "Si", "Si", "Si", "Mo", "Mo", "Mo", "Mo", "Mo", "Mo", "Mo", "Mo", "P", "P", "P", "P", "P", "P", "In", "In", "In", "In", "In", "P", "P", "P", "P", "P", "In", "In", "In", "In", "In", "P", "P", "P", "P", "P", "In", "In", "In", "In", "In", "P", "P", "P", "P", "P", "In", "In", "In", "In", "In", "P", "P", "P", "P", "P", "In", "In", "In", "In", "In", "P", "P", "P", "P", "P", "In", "In", "In", "In", "In", "P", "P", "P", "P", "P", "In", "In", "In", "In", "In", "P", "P", "P", "P", "P", "In", "In", "In", "In", "In", "P", "P", "P", "P", "P", "P", "Mo", "Mo", "Mo", "Mo", "Mo", "Mo", "Mo", "Mo", "Si", "Si", "Si", "Si", "Si", "Si", "Si", "Si", "Si", "Si", "Si", "Si", "Si", "Si", "Si", "Si", "Mo", "Mo", "Mo", "Mo", "Mo", "Mo", "Mo", "Mo", "Si", "Si", "Si", "Si", "Si", "Si", "Si", "Si", "Si", "Si", "Si", "Si", "Si", "Si", "Si", "Si", "Mo", "Mo", "Mo", "Mo", "Mo", "Mo", "Mo", "Mo"], "cartesian_positions_angstrom": [[-1.62, 2.67, -15.815], [1.515, 3.718, -15.803], [-2.651, 5.827, -15.789], [-5.788, 4.746, -15.791], [3.613, 7.862, -15.786], [-0.607, 9.965, -15.77], [0.467, 6.842, -15.772], [-3.708, 8.953, -15.764], [1.519, 8.952, -14.561], [0.478, 1.634, -14.558], [-0.584, 4.72, -14.542], [-4.755, 6.831, -14.548], [-3.7, 3.717, -14.534], [2.512, 5.777, -14.382], [-2.627, 11.038, -14.367], [-1.607, 7.883, -14.297], [1.426, 3.579, -13.279], [3.571, 8.02, -13.253], [-5.717, 4.888, -13.262], [-3.785, 8.869, -13.243], [-0.426, 10.051, -13.248], [0.463, 6.784, -13.206], [-2.693, 5.696, -13.2], [-1.593, 2.684, -13.184], [1.409, 8.805, -12.188], [-0.493, 4.765, -12.109], [-4.668, 6.894, -12.069], [-3.754, 3.706, -12.059], [0.45, 1.58, -12.057], [-4.303, 10.516, -11.544], [-1.898, 10.317, -10.695], [1.745, 6.284, -10.492], [-2.171, 6.264, -10.442], [-1.945, 2.244, -10.281], [-6.243, 6.226, -10.058], [-2.048, 8.353, -8.956], [-6.194, 3.985, -8.908], [2.078, 8.388, -8.888], [1.993, 4.252, -8.827], [-2.083, 4.278, -8.763], [-0.001, 8.369, -7.412], [-4.193, 4.169, -7.339], [-4.158, 8.373, -7.464], [0.019, -0.056, -7.447], [-0.018, 4.177, -7.28], [-4.178, 2.074, -5.891], [-4.178, 6.295, -5.926], [-4.17, 10.416, -5.923], [0.003, 2.03, -5.915], [0.003, 6.302, -5.889], [2.087, 6.262, -4.428], [-2.087, 2.087, -4.428], [-2.087, 6.262, -4.428], [-2.087, 10.436, -4.428], [-6.262, 6.262, -4.428], [2.087, 8.349, -2.952], [-2.087, 4.174, -2.952], [-2.087, 8.349, -2.952], [-6.262, 4.174, -2.952], [2.087, 4.174, -2.952], [-4.174, 8.349, -1.476], [0.0, 0.0, -1.476], [0.0, 4.174, -1.476], [0.0, 8.349, -1.476], [-4.174, 4.174, -1.476], [-4.174, 10.436, 0.0], [0.0, 2.087, 0.0], [0.0, 6.262, 0.0], [-4.174, 2.087, 0.0], [-4.174, 6.262, 0.0], [-2.087, 6.262, 1.476], [-2.087, 10.436, 1.476], [-6.262, 6.262, 1.476], [2.087, 6.262, 1.476], [-2.087, 2.087, 1.476], [-2.087, 8.349, 2.952], [-6.262, 4.174, 2.952], [2.087, 4.174, 2.952], [2.087, 8.349, 2.952], [-2.087, 4.174, 2.952], [0.0, 4.174, 4.428], [0.0, 8.349, 4.428], [-4.174, 4.174, 4.428], [-4.174, 8.349, 4.428], [0.0, 0.0, 4.428], [-0.055, 6.259, 5.915], [-4.182, 2.091, 5.892], [-4.196, 6.256, 5.921], [-4.132, 10.435, 5.889], [0.033, 2.091, 5.93], [-6.237, 6.25, 7.464], [2.09, 6.283, 7.279], [-2.093, 2.107, 7.346], [-2.146, 6.237, 7.442], [-2.064, 10.442, 7.41], [2.186, 8.345, 8.77], [-6.178, 8.447, 8.824], [-2.052, 8.356, 8.873], [-2.274, 4.109, 8.913], [-6.25, 4.14, 8.957], [-0.029, 4.16, 10.058], [0.14, 8.189, 10.273], [-8.342, 4.265, 10.435], [-4.145, 8.704, 10.481], [-4.294, 4.004, 10.706], [-4.081, 6.415, 11.539], [-0.5, 5.818, 12.054], [-2.544, 1.674, 12.058], [0.646, 2.585, 12.063], [2.686, 6.763, 12.112], [-1.614, 9.04, 12.186], [0.611, 7.867, 13.181], [-0.55, 0.619, 13.199], [-3.638, 9.99, 13.203], [-4.543, 2.526, 13.252], [-5.72, 5.882, 13.244], [-2.406, 6.877, 13.256], [-1.362, 3.637, 13.263], [1.504, 4.847, 13.277], [-6.711, 3.707, 14.3], [-3.56, 4.725, 14.37], [-4.645, 7.939, 14.38], [-2.529, 1.627, 14.538], [0.585, 2.677, 14.546], [2.651, 6.857, 14.544], [-0.443, 5.793, 14.556], [-1.468, 8.929, 14.562], [-5.642, 5.809, 15.766], [-3.58, 9.984, 15.769], [-4.633, 2.708, 15.773], [-2.564, 6.834, 15.786], [-0.422, 0.577, 15.787], [-1.503, 3.713, 15.798], [1.643, 4.759, 15.796], [0.595, 7.894, 15.816], [-1.493, 8.936, 17.084], [-0.451, 5.806, 17.098], [2.681, 6.852, 17.079], [-4.623, 7.897, 17.062], [-3.576, 4.76, 17.063], [-2.532, 1.627, 17.087], [0.596, 2.672, 17.093], [-6.709, 3.717, 17.051], [0.592, 7.893, 18.359], [1.636, 4.759, 18.35], [-3.577, 9.983, 18.334], [-2.54, 6.849, 18.354], [-1.491, 3.72, 18.368], [-0.444, 0.593, 18.343], [-5.665, 5.806, 18.343], [-4.622, 2.679, 18.336], [-1.494, 8.941, 19.669], [-0.452, 5.805, 19.686], [2.684, 6.849, 19.662], [-4.625, 7.89, 19.664], [-3.581, 4.764, 19.677], [-2.539, 1.637, 19.673], [0.592, 2.676, 19.681], [-6.707, 3.72, 19.649], [-3.581, 9.981, 20.919], [-2.535, 6.851, 20.961], [0.599, 7.895, 20.935], [1.637, 4.761, 20.934], [-5.671, 5.805, 20.953], [-4.622, 2.678, 20.924], [-1.492, 3.72, 20.967], [-0.45, 0.586, 20.935]]}, "structure_relaxed_in_r2scan": {"lattice_angstrom": [[4.174, 8.349, 0.0], [-8.349, 4.174, 0.0], [0.112, -4.19, 38.042]], "species": ["Si", "Si", "Si", "Si", "Si", "Si", "Si", "Si", "Si", "Si", "Si", "Si", "Si", "Si", "Si", "Si", "Mo", "Mo", "Mo", "Mo", "Mo", "Mo", "Mo", "Mo", "P", "P", "P", "P", "P", "P", "In", "In", "In", "In", "In", "P", "P", "P", "P", "P", "In", "In", "In", "In", "In", "P", "P", "P", "P", "P", "In", "In", "In", "In", "In", "P", "P", "P", "P", "P", "In", "In", "In", "In", "In", "P", "P", "P", "P", "P", "In", "In", "In", "In", "In", "P", "P", "P", "P", "P", "In", "In", "In", "In", "In", "P", "P", "P", "P", "P", "In", "In", "In", "In", "In", "P", "P", "P", "P", "P", "In", "In", "In", "In", "In", "P", "P", "P", "P", "P", "P", "Mo", "Mo", "Mo", "Mo", "Mo", "Mo", "Mo", "Mo", "Si", "Si", "Si", "Si", "Si", "Si", "Si", "Si", "Si", "Si", "Si", "Si", "Si", "Si", "Si", "Si", "Mo", "Mo", "Mo", "Mo", "Mo", "Mo", "Mo", "Mo", "Si", "Si", "Si", "Si", "Si", "Si", "Si", "Si", "Si", "Si", "Si", "Si", "Si", "Si", "Si", "Si", "Mo", "Mo", "Mo", "Mo", "Mo", "Mo", "Mo", "Mo"], "cartesian_positions_angstrom": [[-1.61, 2.678, -15.83], [1.539, 3.73, -15.82], [-2.635, 5.838, -15.798], [-5.768, 4.76, -15.812], [3.636, 7.859, -15.818], [-0.595, 9.974, -15.793], [0.491, 6.852, -15.794], [-3.691, 8.967, -15.802], [1.552, 8.981, -14.567], [0.507, 1.661, -14.563], [-0.567, 4.73, -14.555], [-4.741, 6.853, -14.542], [-3.704, 3.736, -14.523], [2.547, 5.776, -14.419], [-2.604, 11.061, -14.402], [-1.557, 7.865, -14.357], [1.451, 3.613, -13.264], [3.605, 7.996, -13.264], [-5.712, 4.884, -13.249], [-3.746, 8.906, -13.236], [-0.462, 10.034, -13.274], [0.511, 6.793, -13.24], [-2.658, 5.73, -13.203], [-1.588, 2.672, -13.157], [1.419, 8.807, -12.233], [-0.489, 4.816, -12.155], [-4.628, 6.898, -12.094], [-3.749, 3.688, -12.08], [0.44, 1.59, -12.083], [-4.438, 10.481, -11.579], [-1.9, 10.232, -10.759], [1.653, 6.351, -10.4], [-2.239, 6.225, -10.392], [-1.866, 2.287, -10.271], [-6.248, 6.234, -10.073], [-2.065, 8.341, -8.952], [-6.219, 3.954, -8.971], [2.079, 8.442, -8.869], [1.995, 4.251, -8.818], [-2.076, 4.272, -8.72], [-0.011, 8.377, -7.406], [-4.228, 4.147, -7.358], [-4.166, 8.362, -7.446], [0.029, -0.06, -7.449], [0.002, 4.176, -7.25], [-4.185, 2.077, -5.884], [-4.188, 6.275, -5.93], [-4.17, 10.416, -5.917], [0.006, 2.022, -5.906], [0.006, 6.311, -5.881], [2.087, 6.262, -4.428], [-2.087, 2.087, -4.428], [-2.087, 6.262, -4.428], [-2.087, 10.436, -4.428], [-6.262, 6.262, -4.428], [2.087, 8.349, -2.952], [-2.087, 4.174, -2.952], [-2.087, 8.349, -2.952], [-6.262, 4.174, -2.952], [2.087, 4.174, -2.952], [-4.174, 8.349, -1.476], [0.0, 0.0, -1.476], [0.0, 4.174, -1.476], [0.0, 8.349, -1.476], [-4.174, 4.174, -1.476], [-4.174, 10.436, 0.0], [0.0, 2.087, 0.0], [0.0, 6.262, 0.0], [-4.174, 2.087, 0.0], [-4.174, 6.262, 0.0], [-2.087, 6.262, 1.476], [-2.087, 10.436, 1.476], [-6.262, 6.262, 1.476], [2.087, 6.262, 1.476], [-2.087, 2.087, 1.476], [-2.087, 8.349, 2.952], [-6.262, 4.174, 2.952], [2.087, 4.174, 2.952], [2.087, 8.349, 2.952], [-2.087, 4.174, 2.952], [0.0, 4.174, 4.428], [0.0, 8.349, 4.428], [-4.174, 4.174, 4.428], [-4.174, 8.349, 4.428], [0.0, 0.0, 4.428], [-0.063, 6.257, 5.905], [-4.182, 2.099, 5.884], [-4.193, 6.258, 5.916], [-4.123, 10.431, 5.881], [0.015, 2.101, 5.929], [-6.247, 6.258, 7.445], [2.091, 6.262, 7.249], [-2.112, 2.144, 7.357], [-2.145, 6.236, 7.447], [-2.057, 10.452, 7.405], [2.189, 8.342, 8.718], [-6.18, 8.446, 8.817], [-1.991, 8.361, 8.865], [-2.304, 4.136, 8.968], [-6.266, 4.158, 8.951], [-0.024, 4.171, 10.07], [0.202, 8.135, 10.266], [-8.382, 4.335, 10.389], [-4.078, 8.795, 10.398], [-4.371, 3.999, 10.756], [-4.121, 6.535, 11.575], [-0.49, 5.838, 12.078], [-2.567, 1.676, 12.074], [0.644, 2.557, 12.092], [2.735, 6.768, 12.152], [-1.621, 9.035, 12.228], [0.593, 7.868, 13.152], [-0.525, 0.589, 13.198], [-3.636, 9.942, 13.235], [-4.569, 2.566, 13.272], [-5.697, 5.849, 13.232], [-2.432, 6.848, 13.26], [-1.371, 3.642, 13.246], [1.533, 4.827, 13.259], [-6.736, 3.661, 14.353], [-3.54, 4.708, 14.4], [-4.652, 7.906, 14.413], [-2.517, 1.635, 14.521], [0.598, 2.671, 14.538], [2.651, 6.848, 14.55], [-0.419, 5.771, 14.559], [-1.447, 8.902, 14.563], [-5.635, 5.796, 15.797], [-3.575, 9.964, 15.788], [-4.627, 2.701, 15.791], [-2.569, 6.818, 15.814], [-0.415, 0.565, 15.793], [-1.492, 3.698, 15.812], [1.652, 4.741, 15.811], [0.599, 7.89, 15.827], [-1.49, 8.92, 17.088], [-0.444, 5.795, 17.104], [2.682, 6.84, 17.087], [-4.625, 7.879, 17.063], [-3.565, 4.749, 17.063], [-2.527, 1.614, 17.091], [0.597, 2.659, 17.097], [-6.702, 3.713, 17.047], [0.6, 7.881, 18.358], [1.636, 4.751, 18.354], [-3.577, 9.975, 18.332], [-2.525, 6.84, 18.359], [-1.48, 3.702, 18.367], [-0.446, 0.578, 18.343], [-5.665, 5.791, 18.348], [-4.614, 2.653, 18.337], [-1.483, 8.934, 19.687], [-0.435, 5.799, 19.705], [2.688, 6.838, 19.682], [-4.622, 7.886, 19.68], [-3.573, 4.747, 19.688], [-2.532, 1.618, 19.692], [0.593, 2.661, 19.701], [-6.707, 3.702, 19.668], [-3.577, 9.971, 20.934], [-2.531, 6.846, 20.978], [0.607, 7.886, 20.951], [1.647, 4.748, 20.95], [-5.66, 5.786, 20.97], [-4.616, 2.664, 20.94], [-1.496, 3.711, 20.989], [-0.445, 0.571, 20.946]]}}, {"contact_face": "(001)", "contact_strains_percent": [-2.8, -2.8], "area_angstrom2": 87.1, "formula": "In40Mo36P49Si54", "electron_barrier_eV": 0.4, "hole_barrier_eV": 0.94, "interface_energy_J_per_m2": 1.57, "k_mesh": [4, 4, 1], "largest_force_eV_per_angstrom": 0.097, "relaxation_settled": true, "thickest_mixed_layer_angstrom": 0.0, "contact_atoms": 90, "contact_atoms_over_3.6_angstrom_from_the_semiconductors": 57, "structure_from_the_learned_potential": {"lattice_angstrom": [[4.174, 8.349, 0.0], [-8.349, 4.174, 0.0], [2.021, -2.805, 38.631]], "species": ["Si", "Si", "Si", "Si", "Si", "Si", "Si", "Si", "Si", "Si", "Si", "Si", "Si", "Si", "Si", "Si", "Si", "Si", "Mo", "Mo", "Mo", "Mo", "Mo", "Mo", "Mo", "Mo", "Mo", "P", "P", "P", "P", "P", "P", "P", "In", "In", "In", "In", "In", "P", "P", "P", "P", "P", "In", "In", "In", "In", "In", "P", "P", "P", "P", "P", "In", "In", "In", "In", "In", "P", "P", "P", "P", "P", "In", "In", "In", "In", "In", "P", "P", "P", "P", "P", "In", "In", "In", "In", "In", "P", "P", "P", "P", "P", "In", "In", "In", "In", "In", "P", "P", "P", "P", "P", "In", "In", "In", "In", "In", "P", "P", "P", "P", "P", "In", "In", "In", "In", "In", "P", "P", "P", "P", "P", "P", "P", "Mo", "Mo", "Mo", "Mo", "Mo", "Mo", "Mo", "Mo", "Mo", "Si", "Si", "Si", "Si", "Si", "Si", "Si", "Si", "Si", "Si", "Si", "Si", "Si", "Si", "Si", "Si", "Si", "Si", "Mo", "Mo", "Mo", "Mo", "Mo", "Mo", "Mo", "Mo", "Mo", "Si", "Si", "Si", "Si", "Si", "Si", "Si", "Si", "Si", "Si", "Si", "Si", "Si", "Si", "Si", "Si", "Si", "Si", "Mo", "Mo", "Mo", "Mo", "Mo", "Mo", "Mo", "Mo", "Mo"], "cartesian_positions_angstrom": [[1.406, 6.228, -15.977], [-5.563, 6.218, -15.976], [-1.387, 7.634, -15.962], [-2.77, 4.813, -15.962], [-4.147, 9.016, -15.956], [-0.009, 3.43, -15.956], [0.01, 10.398, -15.944], [-2.768, 11.775, -15.941], [2.787, 9.02, -15.942], [-0.682, 5.542, -14.702], [-3.474, 6.907, -14.702], [-6.254, 8.311, -14.69], [0.707, 8.332, -14.656], [-7.652, 5.515, -14.651], [-4.861, 4.114, -14.655], [-4.853, 11.106, -14.652], [-2.105, 2.73, -14.514], [-2.048, 9.722, -14.51], [-2.801, 4.916, -13.413], [-1.354, 7.535, -13.412], [0.076, 3.469, -13.398], [-4.238, 8.98, -13.397], [-5.549, 6.224, -13.336], [1.388, 6.223, -13.336], [2.794, 8.931, -13.323], [-6.951, 3.513, -13.318], [0.014, 10.399, -13.252], [-6.254, 8.308, -12.17], [0.612, 8.248, -12.139], [-4.766, 4.2, -12.136], [-3.457, 6.972, -12.127], [-0.704, 5.477, -12.126], [0.612, 1.42, -12.079], [-4.778, 11.026, -12.081], [-2.361, 2.122, -10.84], [-1.844, 10.38, -10.837], [1.892, 6.357, -10.172], [-6.086, 6.148, -10.166], [-2.081, 6.251, -9.994], [-2.052, 8.528, -8.915], [-2.12, 3.976, -8.914], [2.06, 8.554, -8.906], [-6.225, 3.953, -8.897], [-6.262, 8.342, -8.787], [0.02, 8.406, -7.382], [-4.188, 4.114, -7.378], [-4.132, 8.392, -7.36], [0.002, -0.004, -7.453], [-0.046, 4.126, -7.357], [-4.173, 2.084, -5.86], [-4.16, 6.25, -5.949], [-4.178, 10.471, -5.911], [0.005, 2.045, -5.91], [-0.012, 6.27, -5.95], [2.087, 6.262, -4.428], [-2.087, 2.087, -4.428], [-2.087, 6.262, -4.428], [-2.087, 10.436, -4.428], [-6.262, 6.262, -4.428], [2.087, 8.349, -2.952], [-2.087, 4.174, -2.952], [-2.087, 8.349, -2.952], [-6.262, 4.174, -2.952], [2.087, 4.174, -2.952], [-4.174, 8.349, -1.476], [0.0, 0.0, -1.476], [0.0, 4.174, -1.476], [0.0, 8.349, -1.476], [-4.174, 4.174, -1.476], [-4.174, 10.436, 0.0], [0.0, 2.087, 0.0], [0.0, 6.262, 0.0], [-4.174, 2.087, 0.0], [-4.174, 6.262, 0.0], [-2.087, 6.262, 1.476], [-2.087, 10.436, 1.476], [-6.262, 6.262, 1.476], [2.087, 6.262, 1.476], [-2.087, 2.087, 1.476], [-2.087, 8.349, 2.952], [-6.262, 4.174, 2.952], [2.087, 4.174, 2.952], [2.087, 8.349, 2.952], [-2.087, 4.174, 2.952], [0.0, 4.174, 4.428], [0.0, 8.349, 4.428], [-4.174, 4.174, 4.428], [-4.174, 8.349, 4.428], [0.0, 0.0, 4.428], [0.007, 6.266, 5.885], [-4.121, 2.09, 5.913], [-4.239, 6.266, 5.925], [-4.187, 10.424, 5.92], [-0.004, 2.087, 5.928], [-6.31, 6.355, 7.461], [2.068, 6.255, 7.392], [-2.062, 2.168, 7.444], [-2.112, 6.146, 7.303], [-2.056, 10.413, 7.316], [-1.974, 8.262, 8.761], [-1.778, 4.226, 8.93], [-6.35, 4.151, 8.837], [2.088, 8.342, 8.894], [1.936, 4.284, 9.033], [-4.058, 4.085, 9.868], [-4.083, 8.601, 10.071], [0.034, 7.686, 10.293], [-0.077, 0.065, 10.484], [0.737, 4.894, 11.476], [-3.64, 10.373, 12.192], [-2.163, 6.189, 12.257], [-0.75, 2.001, 12.258], [-3.576, 3.416, 12.274], [-6.282, 4.832, 12.291], [-4.926, 7.583, 12.316], [-0.722, 9.025, 12.322], [-1.503, 4.106, 13.514], [-1.475, 11.075, 13.519], [-0.114, 6.934, 13.52], [-4.178, 12.474, 13.527], [-2.822, 8.278, 13.529], [-7.001, 6.846, 13.529], [-4.231, 5.512, 13.543], [1.313, 9.753, 13.553], [-5.537, 9.624, 13.588], [2.031, 7.587, 14.691], [0.636, 4.818, 14.728], [-2.104, 6.201, 14.82], [-0.744, 2.026, 14.831], [-6.347, 4.816, 14.843], [-3.55, 10.372, 14.848], [-0.736, 8.961, 14.85], [-3.522, 3.413, 14.853], [-4.93, 7.611, 14.867], [-0.032, 6.887, 16.117], [2.708, 5.518, 16.124], [-1.436, 4.12, 16.122], [1.343, 9.668, 16.126], [-1.452, 11.072, 16.133], [1.329, 2.736, 16.132], [4.099, 8.282, 16.135], [-4.228, 5.508, 16.139], [-2.833, 8.283, 16.138], [-4.927, 7.592, 17.447], [-2.139, 6.201, 17.44], [0.636, 4.811, 17.435], [-6.321, 4.81, 17.441], [-3.535, 3.418, 17.44], [-0.754, 2.028, 17.439], [-3.536, 10.376, 17.445], [-0.75, 8.982, 17.44], [2.028, 7.594, 17.44], [-2.836, 8.289, 18.74], [-0.055, 6.897, 18.738], [2.725, 5.508, 18.733], [-4.23, 5.505, 18.738], [-1.447, 4.115, 18.736], [1.332, 2.724, 18.737], [-1.449, 11.07, 18.738], [1.335, 9.678, 18.734], [4.116, 8.289, 18.74], [-4.926, 7.597, 20.064], [-2.14, 6.205, 20.07], [0.64, 4.814, 20.066], [-6.322, 4.808, 20.069], [-3.536, 3.416, 20.063], [-0.754, 2.025, 20.068], [-3.537, 10.377, 20.07], [-0.75, 8.984, 20.071], [2.03, 7.593, 20.065], [1.335, 2.723, 21.351], [-4.232, 5.505, 21.356], [-1.451, 4.115, 21.351], [4.111, 8.282, 21.373], [-1.453, 11.066, 21.366], [1.331, 9.672, 21.368], [2.727, 5.514, 21.368], [-2.837, 8.294, 21.367], [-0.052, 6.904, 21.373]]}, "structure_relaxed_in_r2scan": {"lattice_angstrom": [[4.174, 8.349, 0.0], [-8.349, 4.174, 0.0], [1.993, -2.808, 38.709]], "species": ["Si", "Si", "Si", "Si", "Si", "Si", "Si", "Si", "Si", "Si", "Si", "Si", "Si", "Si", "Si", "Si", "Si", "Si", "Mo", "Mo", "Mo", "Mo", "Mo", "Mo", "Mo", "Mo", "Mo", "P", "P", "P", "P", "P", "P", "P", "In", "In", "In", "In", "In", "P", "P", "P", "P", "P", "In", "In", "In", "In", "In", "P", "P", "P", "P", "P", "In", "In", "In", "In", "In", "P", "P", "P", "P", "P", "In", "In", "In", "In", "In", "P", "P", "P", "P", "P", "In", "In", "In", "In", "In", "P", "P", "P", "P", "P", "In", "In", "In", "In", "In", "P", "P", "P", "P", "P", "In", "In", "In", "In", "In", "P", "P", "P", "P", "P", "In", "In", "In", "In", "In", "P", "P", "P", "P", "P", "P", "P", "Mo", "Mo", "Mo", "Mo", "Mo", "Mo", "Mo", "Mo", "Mo", "Si", "Si", "Si", "Si", "Si", "Si", "Si", "Si", "Si", "Si", "Si", "Si", "Si", "Si", "Si", "Si", "Si", "Si", "Mo", "Mo", "Mo", "Mo", "Mo", "Mo", "Mo", "Mo", "Mo", "Si", "Si", "Si", "Si", "Si", "Si", "Si", "Si", "Si", "Si", "Si", "Si", "Si", "Si", "Si", "Si", "Si", "Si", "Mo", "Mo", "Mo", "Mo", "Mo", "Mo", "Mo", "Mo", "Mo"], "cartesian_positions_angstrom": [[1.411, 6.223, -16.007], [-5.569, 6.224, -16.008], [-1.395, 7.637, -15.991], [-2.764, 4.811, -15.991], [-4.151, 9.017, -15.988], [-0.008, 3.431, -15.988], [0.008, 10.399, -15.962], [-2.774, 11.778, -15.976], [2.791, 9.017, -15.976], [-0.679, 5.571, -14.715], [-3.479, 6.879, -14.716], [-6.256, 8.311, -14.702], [0.701, 8.322, -14.684], [-7.663, 5.51, -14.672], [-4.858, 4.125, -14.683], [-4.843, 11.112, -14.672], [-2.114, 2.716, -14.562], [-2.042, 9.731, -14.56], [-2.779, 4.896, -13.404], [-1.377, 7.553, -13.402], [0.052, 3.464, -13.425], [-4.216, 8.983, -13.427], [-5.542, 6.219, -13.313], [1.378, 6.228, -13.314], [2.798, 8.919, -13.332], [-6.951, 3.523, -13.327], [0.014, 10.4, -13.294], [-6.252, 8.314, -12.192], [0.606, 8.295, -12.182], [-4.76, 4.156, -12.18], [-3.493, 6.988, -12.113], [-0.668, 5.466, -12.111], [0.52, 1.462, -12.061], [-4.672, 10.98, -12.053], [-2.33, 2.047, -10.736], [-1.908, 10.477, -10.725], [1.85, 6.274, -10.233], [-6.02, 6.225, -10.23], [-2.076, 6.256, -10.028], [-2.065, 8.513, -8.909], [-2.107, 4.001, -8.905], [2.048, 8.454, -8.898], [-6.219, 4.059, -8.882], [-6.261, 8.339, -8.764], [0.01, 8.393, -7.381], [-4.176, 4.129, -7.374], [-4.135, 8.393, -7.348], [-0.002, -0.0, -7.452], [-0.038, 4.126, -7.345], [-4.174, 2.084, -5.866], [-4.159, 6.254, -5.927], [-4.172, 10.478, -5.899], [-0.003, 2.043, -5.897], [-0.015, 6.269, -5.929], [2.087, 6.262, -4.428], [-2.087, 2.087, -4.428], [-2.087, 6.262, -4.428], [-2.087, 10.436, -4.428], [-6.262, 6.262, -4.428], [2.087, 8.349, -2.952], [-2.087, 4.174, -2.952], [-2.087, 8.349, -2.952], [-6.262, 4.174, -2.952], [2.087, 4.174, -2.952], [-4.174, 8.349, -1.476], [0.0, 0.0, -1.476], [0.0, 4.174, -1.476], [0.0, 8.349, -1.476], [-4.174, 4.174, -1.476], [-4.174, 10.436, 0.0], [0.0, 2.087, 0.0], [0.0, 6.262, 0.0], [-4.174, 2.087, 0.0], [-4.174, 6.262, 0.0], [-2.087, 6.262, 1.476], [-2.087, 10.436, 1.476], [-6.262, 6.262, 1.476], [2.087, 6.262, 1.476], [-2.087, 2.087, 1.476], [-2.087, 8.349, 2.952], [-6.262, 4.174, 2.952], [2.087, 4.174, 2.952], [2.087, 8.349, 2.952], [-2.087, 4.174, 2.952], [0.0, 4.174, 4.428], [0.0, 8.349, 4.428], [-4.174, 4.174, 4.428], [-4.174, 8.349, 4.428], [0.0, 0.0, 4.428], [0.049, 6.266, 5.883], [-4.079, 2.097, 5.904], [-4.196, 6.263, 5.908], [-4.158, 10.43, 5.902], [0.021, 2.092, 5.919], [-6.265, 6.354, 7.433], [2.12, 6.256, 7.404], [-2.023, 2.189, 7.465], [-2.069, 6.156, 7.306], [-2.019, 10.433, 7.298], [-1.942, 8.293, 8.715], [-1.71, 4.256, 8.96], [-6.264, 4.165, 8.808], [2.145, 8.362, 8.893], [2.056, 4.254, 9.0], [-4.003, 4.224, 9.93], [-3.988, 8.561, 10.13], [0.064, 7.72, 10.25], [0.023, 0.062, 10.426], [0.691, 4.906, 11.29], [-3.731, 10.429, 12.134], [-2.184, 6.134, 12.24], [-0.77, 1.998, 12.243], [-3.612, 3.39, 12.278], [-6.338, 4.841, 12.279], [-4.987, 7.569, 12.311], [-0.706, 9.022, 12.31], [-1.518, 4.088, 13.501], [-1.524, 11.054, 13.482], [-0.134, 6.92, 13.522], [-4.235, 12.474, 13.545], [-2.869, 8.26, 13.458], [-7.068, 6.872, 13.517], [-4.274, 5.495, 13.512], [1.314, 9.74, 13.527], [-5.6, 9.626, 13.556], [1.991, 7.572, 14.717], [0.59, 4.823, 14.746], [-2.144, 6.21, 14.804], [-0.768, 2.024, 14.853], [-6.405, 4.825, 14.824], [-3.596, 10.348, 14.826], [-0.772, 8.95, 14.831], [-3.545, 3.394, 14.833], [-4.966, 7.608, 14.844], [-0.074, 6.886, 16.113], [2.679, 5.51, 16.125], [-1.479, 4.118, 16.129], [1.306, 9.667, 16.132], [-1.484, 11.071, 16.129], [1.302, 2.73, 16.14], [4.07, 8.272, 16.136], [-4.262, 5.496, 16.13], [-2.871, 8.279, 16.134], [-4.958, 7.586, 17.452], [-2.177, 6.198, 17.451], [0.604, 4.81, 17.44], [-6.348, 4.805, 17.45], [-3.568, 3.415, 17.449], [-0.786, 2.023, 17.461], [-3.566, 10.369, 17.452], [-0.784, 8.981, 17.448], [1.995, 7.588, 17.444], [-2.869, 8.284, 18.755], [-0.091, 6.895, 18.756], [2.694, 5.501, 18.752], [-4.261, 5.501, 18.755], [-1.479, 4.112, 18.756], [1.302, 2.72, 18.756], [-1.479, 11.066, 18.755], [1.303, 9.676, 18.755], [4.086, 8.285, 18.758], [-4.955, 7.594, 20.098], [-2.173, 6.2, 20.1], [0.61, 4.81, 20.096], [-6.35, 4.804, 20.1], [-3.567, 3.411, 20.096], [-0.784, 2.021, 20.099], [-3.567, 10.371, 20.099], [-0.782, 8.982, 20.099], [2.0, 7.59, 20.101], [1.305, 2.721, 21.395], [-4.261, 5.503, 21.401], [-1.478, 4.111, 21.395], [4.086, 8.279, 21.418], [-1.48, 11.063, 21.402], [1.305, 9.67, 21.412], [2.694, 5.509, 21.41], [-2.867, 8.291, 21.404], [-0.085, 6.899, 21.417]]}}], "notes_on_the_results": {"notes": ["in cells 1, 2, 3 and 4 the two interfaces together are rich in the semiconductor's anions, as the search could choose among a face's endings and add atoms; a real contact with fewer to draw on could have another barrier", "the search could add or remove atoms at the chemical potentials given, as if from a reservoir, and the interface energy includes what that gained; had the two crystals been their only source, with pure elements left over, the same cells would give 2.19 J/m², or less if those elements reacted in turn"]}, "run_times": ["structure search with the learned potential PET-MAD, 5 runs (137 to 209 atoms): 529 to 1,212 s each on 16 vCPUs (AMD EPYC, Intel Xeon).", "r²SCAN relaxation in our DFT code, 4 runs (137 to 209 atoms): 233 to 319 s each on 16 vCPUs (AMD EPYC, Intel Xeon).", "r²SCAN single point in our DFT code (209 atoms): 968 s on 16 vCPUs (AMD EPYC).", "r²SCAN single point in our DFT code, 3 runs (137 to 179 atoms): 144 to 285 s each on 16 vCPUs (AMD EPYC)."]}